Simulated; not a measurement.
{"formula": "TaFeSb", "space_group": "F-43m", "property": "electronic permittivity and Born charges", "method": {"name": "HSE06 perturbation theory, with the ions held, on the structure from r²SCAN", "program": "dft", "known_error": "In our tests of HSE06 on 19 crystals without moments, the electronic permittivity was typically 2% from the measured one, and at worst 35% too low."}, "notes": ["The indices and the reflectance, at normal incidence, hold well below the gap and above the vibrations, and the polarisability is by Clausius and Mossotti's relation.", "The structure's stability wasn't tested in HSE06.", "The values leave out spin–orbit coupling."], "caution": "Some of these results are doubtful; see the notes after them.", "values": {"electronic_permittivity": 17.7, "refractive_index": 4.21, "principal_refractive_indices": [4.209, 4.209, 4.209], "birefringence": 0.0, "reflectance_below_the_gap": 0.379, "electronic_polarisability_Å3_per_formula_unit": 10.5, "electronic_permittivity_tensor": [[17.7, 0, 0], [0, 17.7, 0], [0, 0, 17.7]], "born_charges_e": [{"site": "Ta", "mean": 4.6}, {"site": "Fe", "mean": -7.14}, {"site": "Sb", "mean": 2.54}]}, "structure": {"cell": {"a": 5.914}, "sites": [["Ta", "4a", 0, 0, 0], ["Fe", "4c", 0.25, 0.25, 0.25], ["Sb", "4b", 0.5, 0.5, 0.5]], "relaxed_in": "r²SCAN", "starting_structure": "a calculated one from the Alexandria database"}, "ground_state": {"method": "r²SCAN", "program": "dft", "energy_above_hull_meV_per_atom": 0, "magnetic_order": "none"}, "notes_on_the_results": {"notes": ["Where the gap without exact exchange is narrow or closed, as it is here, HSE06's electronic permittivity can be far off.", "The remaining notes are on the crystal's structure and ground state.", "Without spin–orbit coupling, a narrow gap in r²SCAN of a compound of Sb, Te, Hg or Tl can be too wide as well as too narrow."]}, "run_times": {"this_property": ["HSE06 single point (3 atoms, 5×5×5 k-mesh): 6 s on 16 vCPUs (AMD EPYC).", "HSE06 DFPT permittivity and Born charges with their ground state (3 atoms, 5×5×5 k-mesh, further k-points of its own for the field's response): 19 s on 16 vCPUs (AMD EPYC).", "Together these used 6.7 vCPU-minutes."]}}